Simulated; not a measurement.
{"formula": "KNa2CeCl8", "space_group": "P2/m", "property": "effective masses", "method": {"name": "r²SCAN+rVV10 without spin–orbit coupling or phonons, as the bare bands' conductivity masses, averaged over each edge's carriers at 300 K", "program": "The DFT code and BoltzTraP2 26.3.1", "known_error": "We have no test on magnets or on f bands, whose masses depend strongly on the functional."}, "notes": ["A carrier's mass is the harmonic mean over directions.", "The distance to the next band is the least at one k-point, among the states within 0.1 eV of the edge.", "The moments are held in their order, which a real crystal may have lost at 300 K. Another order, even of nearly the same energy, can halve or double a heavy mass.", "Values are capped at 50 mₑ. A heavier mass is only rough, and the interpolation's noise can make it far too light.", "The remaining notes are on the crystal's structure and ground state.", "r²SCAN+rVV10 can choose the wrong magnetic order, or give one to a crystal that really has none."], "caution": "Some of these results are doubtful; see the notes after them.", "structure": {"cell": {"a": 5.731, "b": 9.052, "c": 6.596, "beta": 91.07}, "sites": [["K", "1a", 0, 0, 0], ["Na", "2l", 0.5, 0.2636, 0.5], ["Ce", "1b", 0, 0.5, 0], ["Cl", "2m", 0.2339, 0, 0.472], ["Cl", "2n", 0.2498, 0.5, 0.3374], ["Cl", "4o", 0.2496, 0.2846, 0.8504]], "relaxed_in": "r²SCAN+rVV10", "starting_structure": "a calculated one from the Alexandria database"}, "values": {"electron_mass_mₑ": 0.54, "electron_masses_by_direction_mₑ": {"along a": 0.18, "along c": "over 50", "along b": "over 50"}, "electron_density_of_states_mass_mₑ": 5.2, "effective_density_of_conduction_states_at_300_K_per_cm3": 2.9e+20, "distance_to_the_next_conduction_band_of_its_spin_eV": 0.32, "hole_mass_mₑ": 0.39, "hole_masses_by_direction_mₑ": {"along a": 0.13, "along c": "over 50", "along b": "over 50"}, "hole_density_of_states_mass_mₑ": 4.4, "effective_density_of_valence_states_at_300_K_per_cm3": 2.3e+20, "distance_to_the_next_valence_band_of_its_spin_eV": 0.46}, "ground_state": {"method": "r²SCAN+rVV10", "program": "dft", "energy_above_hull_meV_per_atom": 80, "magnetic_order": "antiferromagnetic"}, "notes_on_the_results": {"notes": ["Electrons: 0.18 mₑ along a, 2800 along c and over 9800 along b, with a harmonic mean of 0.54. Their density-of-states mass, with all bands and valleys, is 5.17 mₑ. At the edge's own wavevector, the next band of its spin lies 0.42 eV higher. Among the states within 0.1 eV of the edge, that vertical distance falls to about 0.32 eV.", "Holes: 0.13 mₑ along a, 560 along c and over 5100 along b, with a harmonic mean of 0.39. Their density-of-states mass, with all bands and valleys, is 4.43 mₑ. At the edge's own wavevector, the next band of its spin lies 0.57 eV lower. Among the states within 0.1 eV of the edge, that vertical distance falls to about 0.46 eV.", "The gap of these bands, 0.80 eV, is well under HSE06's, 1.82, so a light band's mass is probably too light.", "The conduction band may be cerium's 4f, which r²SCAN misplaces.", "The magnetic cell is twice as large as the crystal's primitive cell. That folds the bands, so the next band can be the same one, brought from another wavevector.", "The remaining notes are on the crystal's structure and ground state.", "Where a spin is spread over several atoms, as here, the gap in r²SCAN+rVV10 was typically about half of HSE06's in our tests."]}, "run_times": {"this_property": ["r²SCAN+rVV10 single point with band energies, 7 runs (24 atoms, 60 k-points, spin-polarised): from 35 s (bands at 2 k-points) to 2.9 min (bands at 320 k-points) on 16 vCPUs (Intel Xeon), summing to 12 min.", "BoltzTraP2, band interpolation and Boltzmann transport (24 atoms, 8 bands, 749 irreducible k-points): 13 s on 4 vCPUs (Intel Xeon).", "Together these used 3.2 vCPU-hours."]}}